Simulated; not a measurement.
{"formula": "La2WO6", "space_group": "C2/c", "property": "electric field gradients and quadrupole couplings", "method": {"name": "r²SCAN", "program": "dft", "known_error": "In our tests on 74 crystals, 83 quadrupole couplings of various elements lay typically 10% from the measured ones, and within 25% four times in five, though small ones can be far off."}, "notes": ["The gradients are for atoms at rest. Vzz is the tensor's principal value of largest size. A coupling is the size of eQVzz/h, for the isotope's tabulated quadrupole moment Q (Stone, IAEA, INDC(NDS)-0833, 2021). A site's number counts its element's sites in the structure's order.", "Spin–orbit coupling is left out, which can move the gradients at and beside W. In our tests it moved some heavy elements' by next to nothing, and Bi's in Bi₂Se₃ by over half.", "We haven't compared a gradient at W with measurement, so the known error doesn't cover it.", "The remaining notes are on the crystal's structure and ground state.", "In a wide-gap oxide of Ti, V, Nb, Ta, Mo or W, the gap in r²SCAN is typically 0 to 15% below the measured edge of absorption, by our tests."], "caution": "Some of these results are doubtful; see the notes after them.", "structure": {"cell": {"a": 16.93, "b": 11.622, "c": 5.643, "beta": 107.56}, "sites": [["La", "4e", 0, 0.1116, 0.25], ["La", "4e", 0, 0.6307, 0.25], ["La", "8f", 0.1751, 0.1153, 0.888], ["W", "8f", 0.152, 0.3527, 0.4398], ["O", "8f", 0.0782, 0.2421, 0.5826], ["O", "8f", 0.0817, 0.462, 0.481], ["O", "8f", 0.0931, 0.0134, 0.0773], ["O", "8f", 0.106, 0.2792, 0.143], ["O", "8f", 0.2279, 0.4437, 0.3622], ["O", "8f", 0.2288, 0.2973, 0.7225]], "relaxed_in": "r²SCAN", "starting_structure": "a calculated one from the Materials Project"}, "values": {"sites": {"La1": {"Vzz_1e21_V_per_m2": -6.23, "asymmetry": 0.1, "Vzz_axis": "at 89° to its shortest bond (to O)", "isotope": "139La", "quadrupole_coupling_size_MHz": 31.0, "highest_NQR_line_MHz": 6.64}, "La2": {"Vzz_1e21_V_per_m2": 12.2, "asymmetry": 0.13, "Vzz_axis": "at 86° to its shortest bond (to O)", "isotope": "139La", "quadrupole_coupling_size_MHz": 60.6, "highest_NQR_line_MHz": 13.0}, "La3": {"Vzz_1e21_V_per_m2": 13.7, "asymmetry": 0.45, "Vzz_axis": "at 76° to its shortest bond (to O)", "isotope": "139La", "quadrupole_coupling_size_MHz": 68.2, "highest_NQR_line_MHz": 14.3}, "W": {"Vzz_1e21_V_per_m2": 26.3, "asymmetry": 0.52}, "O1": {"Vzz_1e21_V_per_m2": 2.88, "asymmetry": 0.78, "isotope": "17O", "quadrupole_coupling_size_MHz": 1.78, "highest_NQR_line_MHz": 0.489}, "O2": {"Vzz_1e21_V_per_m2": 3.35, "asymmetry": 0.29, "isotope": "17O", "quadrupole_coupling_size_MHz": 2.07, "highest_NQR_line_MHz": 0.612}, "O3": {"Vzz_1e21_V_per_m2": -1.2, "asymmetry": 0.84, "isotope": "17O", "quadrupole_coupling_size_MHz": 0.744, "highest_NQR_line_MHz": 0.202}, "O4": {"Vzz_1e21_V_per_m2": 2.97, "asymmetry": 0.1, "isotope": "17O", "quadrupole_coupling_size_MHz": 1.84, "highest_NQR_line_MHz": 0.55}, "O5": {"Vzz_1e21_V_per_m2": -1.31, "asymmetry": 0.81, "isotope": "17O", "quadrupole_coupling_size_MHz": 0.808, "highest_NQR_line_MHz": 0.221}, "O6": {"Vzz_1e21_V_per_m2": -3.72, "asymmetry": 0.99, "isotope": "17O", "quadrupole_coupling_size_MHz": 2.31, "highest_NQR_line_MHz": 0.611}}}, "ground_state": {"method": "r²SCAN", "program": "dft", "energy_above_hull_meV_per_atom": 0, "magnetic_order": "none"}, "notes_on_the_results": {"notes": ["Where the asymmetry is near 1, Vzz's sign and axis say little."]}, "run_times": {"this_property": ["r²SCAN single point with electric field gradients (36 atoms, 75 k-points): 18 s on 16 vCPUs (AMD EPYC)."]}}